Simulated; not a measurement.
{"material": "Ag₃Sn on diamond(001)", "family": "contacts to diamond", "design": {"semiconductor": "diamond", "face": "(001)", "contact": "Ag3Sn", "termination": null}, "name": "Ag₃Sn on diamond(001)", "semiconductor": "diamond", "semiconductor_face": "(001)", "contact": "Ag3Sn", "contact_structure": "relaxed from COD 9011118", "contact_space_group": "Pmmn", "spin": "none, so any magnetic order is left out", "terminating_element": null, "segregated_element": null, "method": "Periodic cells of alternating semiconductor and contact, each with two interfaces and its own orientation of the contact, which takes the strain. The learned potential PET-MAD chose each cell's endings and arrangement. Our DFT code then relaxed all but the semiconductor's middle in r²SCAN (PAW, 480 eV). A barrier joins r²SCAN's Fermi level to the bulk's HSE06 band edges through the electrostatic potential in that middle, with spin–orbit coupling in the valence edge. It and the interface energy are means of the cell's two interfaces. The interface energy is against the bulk semiconductor and the strained contact, whose strain energy is the learned potential's, at the chemical potentials given, which are in the middle of any range that is left free, and against the pure element for any added atoms. That with no reservoir has each cell at the potentials that favour it least, of those that the two crystals allow. A relaxation has settled once its forces are under 0.12 eV/Å and the next step promises under 0.03 eV, or once they are under 0.35 eV/Å and two steps have gained under 0.03 eV.", "check_against_measurements": {"summary": "This method failed its comparison with measurements on such contacts. Against published hole barriers of 38 contacts on bare or terminated diamond, it was 0.62 eV off (root mean square), and 0.31 eV too high on average. The difference between two contacts or terminations was 0.66 eV off, which ties with the 0.67 eV of predicting none. Compounds and interface energies are unchecked. That comparison came before terminated faces were made to keep their order, and a rerun of most of those cases was no better. The calculated gap is 5.30 eV, against a measured 5.47 (as quoted by Baumann and Nemanich, Journal of Applied Physics 83, 2072, 1998). So these values are this method's, and aren't known to be a real contact's.", "properties": {}}, "notes": ["every interface is clean and at 0 K; the search lets the outer 3 to 4 Å of each crystal mix, which for a reactive metal can take up most or all of the contact, as that may be only 11 Å thick", "the search is short and can miss the lowest arrangement, and the barriers have no image lowering or band bending", "the k-mesh is shifted to leave out the zone's centre, so states at a band's very edge aren't sampled; a negative barrier means that the Fermi level lies in the band, and its size is rough", "VASP supplied the band edges' small steps from the k-mesh to the true extrema, and the spin–orbit shift"], "electron_barrier_eV": 4.3, "hole_barrier_eV": 1.0, "hse06_band_gap_eV": 5.3, "interface_energy_J_per_m2": 4.46, "interface_energy_with_no_reservoir_J_per_m2": 4.48, "values_are": "means over the cells", "cells_without_a_result": 0, "barrier_standard_error_eV": 0.08, "barrier_standard_error_is": "from these cells' scatter", "chemical_potentials_against_the_elements_eV": {"C": 0.0, "Ag": -0.01, "Sn": -0.03}, "cells": [{"contact_face": "(010)", "contact_strains_percent": [5.0, -3.4], "area_angstrom2": 25.4, "formula": "C72Ag14Sn6", "electron_barrier_eV": 4.17, "hole_barrier_eV": 1.13, "interface_energy_J_per_m2": 4.34, "k_mesh": [6, 6, 1], "largest_force_eV_per_angstrom": 0.304, "relaxation_settled": true, "thickest_mixed_layer_angstrom": 0.0, "contact_atoms": 20, "contact_atoms_over_3.6_angstrom_from_the_semiconductors": 16, "structure_from_the_learned_potential": {"lattice_angstrom": [[5.035, 0.0, 0.0], [0.0, 5.035, 0.0], [0.017, -0.784, 33.238]], "species": ["Sn", "Ag", "Ag", "Ag", "Sn", "C", "C", "C", "C", "C", "C", "C", "C", "C", "C", "C", "C", "C", "C", "C", "C", "C", "C", "C", "C", "C", "C", "C", "C", "C", "C", "C", "C", "C", "C", "C", "C", "C", "C", "C", "C", "C", "C", "C", "C", "C", "C", "C", "C", "C", "C", "C", "C", "C", "C", "C", "C", "C", "C", "C", "C", "C", "C", "C", "C", "C", "C", "C", "C", "C", "C", "C", "C", "C", "C", "C", "C", "Sn", "Ag", "Ag", "Ag", "Sn", "Ag", "Ag", "Ag", "Sn", "Ag", "Ag", "Sn", "Ag", "Ag", "Ag"], "cartesian_positions_angstrom": [[3.783, 1.863, -11.724], [1.261, 0.042, -11.633], [1.276, 2.53, -10.208], [3.796, 2.455, -9.082], [1.264, 5.017, -8.77], [4.633, 5.042, -7.095], [2.932, 0.008, -7.094], [4.509, 2.524, -6.964], [3.041, 2.52, -6.964], [4.945, 3.802, -6.254], [4.95, 1.248, -6.256], [2.611, 3.798, -6.259], [2.616, 1.248, -6.253], [1.258, 3.786, -5.44], [1.269, 1.26, -5.443], [3.783, 1.236, -5.246], [3.777, 3.805, -5.246], [1.266, 5.039, -4.503], [1.26, 2.524, -4.508], [3.775, 2.522, -4.408], [3.773, 0.002, -4.402], [2.518, 2.518, -3.561], [2.518, 0.0, -3.561], [0.0, 2.518, -3.561], [0.0, 0.0, -3.561], [2.518, 3.777, -2.67], [2.518, 1.259, -2.67], [0.0, 3.777, -2.67], [0.0, 1.259, -2.67], [3.777, 1.259, -1.78], [3.777, 3.777, -1.78], [1.259, 1.259, -1.78], [1.259, 3.777, -1.78], [3.777, 2.518, -0.89], [3.777, 5.036, -0.89], [1.259, 2.518, -0.89], [1.259, 5.036, -0.89], [0.0, 0.0, 0.0], [0.0, 2.518, 0.0], [2.518, 0.0, 0.0], [2.518, 2.518, 0.0], [0.0, 1.259, 0.89], [0.0, 3.777, 0.89], [2.518, 1.259, 0.89], [2.518, 3.777, 0.89], [1.259, 3.777, 1.78], [1.259, 1.259, 1.78], [3.777, 3.777, 1.78], [3.777, 1.259, 1.78], [1.259, 0.0, 2.67], [1.259, 2.518, 2.67], [3.777, 0.0, 2.67], [3.777, 2.518, 2.67], [2.518, 2.518, 3.561], [2.518, 0.0, 3.561], [5.036, 2.518, 3.561], [5.036, 0.0, 3.561], [2.527, 1.258, 4.45], [5.018, 1.261, 4.442], [5.032, 3.774, 4.451], [2.522, 3.775, 4.451], [1.256, 1.27, 5.283], [1.264, 3.775, 5.294], [3.772, 3.78, 5.393], [3.772, 1.264, 5.389], [1.252, 2.506, 6.129], [1.256, 0.023, 6.134], [3.771, 2.513, 6.321], [3.771, 5.046, 6.327], [0.092, 2.512, 7.138], [2.412, 2.501, 7.136], [2.416, 0.018, 7.147], [0.089, 0.02, 7.146], [0.522, 3.785, 7.851], [1.985, 3.778, 7.85], [2.095, 1.264, 7.984], [0.396, 1.26, 7.977], [3.769, 1.288, 9.662], [1.27, 3.834, 9.983], [3.786, 3.783, 11.104], [3.783, 1.241, 12.525], [1.265, 4.463, 12.613], [3.784, 3.647, 14.07], [1.267, 1.946, 14.032], [1.274, 4.423, 15.563], [3.791, 1.135, 15.554], [1.27, 1.92, 17.059], [3.791, 3.616, 17.069], [1.28, 4.401, 18.574], [3.79, 1.114, 18.565], [3.796, 3.591, 20.098], [1.274, 1.888, 20.058]]}, "structure_relaxed_in_r2scan": {"lattice_angstrom": [[5.035, 0.0, 0.0], [0.0, 5.035, 0.0], [0.013, -0.784, 33.241]], "species": ["Sn", "Ag", "Ag", "Ag", "Sn", "C", "C", "C", "C", "C", "C", "C", "C", "C", "C", "C", "C", "C", "C", "C", "C", "C", "C", "C", "C", "C", "C", "C", "C", "C", "C", "C", "C", "C", "C", "C", "C", "C", "C", "C", "C", "C", "C", "C", "C", "C", "C", "C", "C", "C", "C", "C", "C", "C", "C", "C", "C", "C", "C", "C", "C", "C", "C", "C", "C", "C", "C", "C", "C", "C", "C", "C", "C", "C", "C", "C", "C", "Sn", "Ag", "Ag", "Ag", "Sn", "Ag", "Ag", "Ag", "Sn", "Ag", "Ag", "Sn", "Ag", "Ag", "Ag"], "cartesian_positions_angstrom": [[3.78, 1.905, -11.69], [1.26, 0.057, -11.633], [1.266, 2.526, -10.191], [3.785, 2.489, -9.052], [1.257, 4.994, -8.758], [4.634, 5.04, -7.107], [2.911, 0.0, -7.106], [4.511, 2.523, -6.958], [3.044, 2.522, -6.965], [4.948, 3.798, -6.254], [4.946, 1.245, -6.261], [2.607, 3.792, -6.259], [2.604, 1.25, -6.26], [1.265, 3.779, -5.444], [1.253, 1.261, -5.445], [3.777, 1.238, -5.248], [3.774, 3.801, -5.246], [1.254, 5.038, -4.512], [1.26, 2.52, -4.516], [3.779, 2.52, -4.409], [3.777, 0.001, -4.39], [2.518, 2.518, -3.561], [2.518, 0.0, -3.561], [0.0, 2.518, -3.561], [0.0, 0.0, -3.561], [2.518, 3.777, -2.67], [2.518, 1.259, -2.67], [0.0, 3.777, -2.67], [0.0, 1.259, -2.67], [3.777, 1.259, -1.78], [3.777, 3.777, -1.78], [1.259, 1.259, -1.78], [1.259, 3.777, -1.78], [3.777, 2.518, -0.89], [3.777, 5.036, -0.89], [1.259, 2.518, -0.89], [1.259, 5.036, -0.89], [0.0, 0.0, 0.0], [0.0, 2.518, 0.0], [2.518, 0.0, 0.0], [2.518, 2.518, 0.0], [0.0, 1.259, 0.89], [0.0, 3.777, 0.89], [2.518, 1.259, 0.89], [2.518, 3.777, 0.89], [1.259, 3.777, 1.78], [1.259, 1.259, 1.78], [3.777, 3.777, 1.78], [3.777, 1.259, 1.78], [1.259, 0.0, 2.67], [1.259, 2.518, 2.67], [3.777, 0.0, 2.67], [3.777, 2.518, 2.67], [2.518, 2.518, 3.561], [2.518, 0.0, 3.561], [5.036, 2.518, 3.561], [5.036, 0.0, 3.561], [2.524, 1.258, 4.442], [5.026, 1.258, 4.44], [5.029, 3.778, 4.451], [2.526, 3.777, 4.456], [1.257, 1.26, 5.275], [1.257, 3.781, 5.302], [3.781, 3.78, 5.4], [3.776, 1.261, 5.386], [1.256, 2.498, 6.131], [1.256, 0.026, 6.133], [3.777, 2.518, 6.326], [3.767, 5.04, 6.328], [0.087, 2.501, 7.145], [2.43, 2.505, 7.142], [2.423, 0.019, 7.151], [0.081, 0.018, 7.142], [0.526, 3.779, 7.842], [1.993, 3.775, 7.846], [2.122, 1.266, 7.998], [0.4, 1.257, 7.995], [3.777, 1.309, 9.647], [1.264, 3.812, 9.937], [3.781, 3.78, 11.077], [3.784, 1.218, 12.52], [1.265, 4.41, 12.574], [3.784, 3.61, 14.068], [1.267, 1.919, 14.009], [1.269, 4.424, 15.528], [3.788, 1.111, 15.57], [1.272, 1.928, 17.057], [3.79, 3.603, 17.07], [1.273, 4.42, 18.558], [3.79, 1.108, 18.598], [3.791, 3.613, 20.117], [1.273, 1.92, 20.059]]}}, {"contact_face": "(011)", "contact_strains_percent": [5.0, -5.2], "area_angstrom2": 38.0, "formula": "C112Ag21Sn9", "electron_barrier_eV": 4.26, "hole_barrier_eV": 1.04, "interface_energy_J_per_m2": 4.4, "rough_electron_barriers_at_the_semiconductors_upper_and_lower_faces_from_the_field_in_its_middle_eV": [4.15, 4.36], "k_mesh": [6, 4, 1], "largest_force_eV_per_angstrom": 0.202, "relaxation_settled": true, "thickest_mixed_layer_angstrom": 0.0, "contact_atoms": 30, "contact_atoms_over_3.6_angstrom_from_the_semiconductors": 22, "structure_from_the_learned_potential": {"lattice_angstrom": [[5.035, 0.0, 0.0], [0.0, 7.553, 0.0], [0.45, -0.465, 32.994]], "species": ["Ag", "Ag", "Ag", "Ag", "Ag", "Sn", "Sn", "Ag", "Sn", "C", "C", "C", "C", "C", "C", "C", "C", "C", "C", "C", "C", "C", "C", "C", "C", "C", "C", "C", "C", "C", "C", "C", "C", "C", "C", "C", "C", "C", "C", "C", "C", "C", "C", "C", "C", "C", "C", "C", "C", "C", "C", "C", "C", "C", "C", "C", "C", "C", "C", "C", "C", "C", "C", "C", "C", "C", "C", "C", "C", "C", "C", "C", "C", "C", "C", "C", "C", "C", "C", "C", "C", "C", "C", "C", "C", "C", "C", "C", "C", "C", "C", "C", "C", "C", "C", "C", "C", "C", "C", "C", "C", "C", "C", "C", "C", "C", "C", "C", "C", "C", "C", "C", "C", "C", "C", "C", "C", "C", "C", "C", "C", "Sn", "Sn", "Ag", "Ag", "Ag", "Ag", "Ag", "Ag", "Ag", "Ag", "Sn", "Sn", "Ag", "Ag", "Ag", "Ag", "Ag", "Ag", "Sn", "Sn", "Ag"], "cartesian_positions_angstrom": [[3.379, 5.344, -13.139], [0.664, 7.043, -12.515], [3.585, 2.659, -11.974], [1.007, 4.237, -11.888], [3.116, 7.485, -11.252], [3.696, 4.814, -10.145], [1.199, 2.06, -10.132], [1.184, 6.033, -9.764], [3.813, 0.522, -8.745], [1.258, 4.56, -7.952], [3.771, 4.473, -7.935], [1.26, 2.962, -7.935], [3.773, 2.848, -7.838], [0.012, 4.902, -7.151], [2.503, 4.899, -7.149], [2.119, 0.014, -7.125], [0.416, 0.022, -7.12], [0.018, 2.602, -7.08], [2.497, 2.593, -7.079], [0.043, 6.273, -6.324], [2.487, 6.265, -6.328], [0.065, 1.276, -6.262], [2.451, 1.265, -6.263], [2.504, 3.769, -6.117], [0.01, 3.772, -6.114], [3.781, 6.313, -5.428], [3.774, 1.241, -5.407], [1.267, 6.24, -5.359], [1.259, 1.295, -5.307], [3.774, 3.775, -5.286], [1.258, 3.78, -5.267], [3.776, 7.555, -4.494], [1.259, 7.542, -4.462], [3.778, 5.046, -4.454], [3.776, 2.503, -4.449], [1.259, 5.035, -4.422], [1.26, 2.522, -4.412], [2.518, 0.0, -3.561], [2.518, 2.518, -3.561], [2.518, 5.036, -3.561], [0.0, 0.0, -3.561], [0.0, 2.518, -3.561], [0.0, 5.036, -3.561], [2.518, 1.259, -2.67], [2.518, 3.777, -2.67], [2.518, 6.294, -2.67], [0.0, 1.259, -2.67], [0.0, 3.777, -2.67], [5.036, 6.294, -2.67], [3.777, 6.294, -1.78], [3.777, 1.259, -1.78], [3.777, 3.777, -1.78], [1.259, 6.294, -1.78], [1.259, 1.259, -1.78], [1.259, 3.777, -1.78], [3.777, 7.553, -0.89], [3.777, 2.518, -0.89], [3.777, 5.036, -0.89], [1.259, 7.553, -0.89], [1.259, 2.518, -0.89], [1.259, 5.036, -0.89], [0.0, 5.036, 0.0], [0.0, 0.0, 0.0], [0.0, 2.518, 0.0], [2.518, 5.036, 0.0], [2.518, 0.0, 0.0], [2.518, 2.518, 0.0], [0.0, 6.294, 0.89], [0.0, 1.259, 0.89], [0.0, 3.777, 0.89], [2.518, 6.294, 0.89], [2.518, 1.259, 0.89], [2.518, 3.777, 0.89], [1.259, 3.777, 1.78], [1.259, 6.294, 1.78], [1.259, 1.259, 1.78], [3.777, 3.777, 1.78], [3.777, 6.294, 1.78], [3.777, 1.259, 1.78], [1.259, 5.036, 2.67], [1.259, 7.553, 2.67], [1.259, 2.518, 2.67], [3.777, 5.036, 2.67], [3.777, 7.553, 2.67], [3.777, 2.518, 2.67], [2.518, 2.518, 3.561], [2.518, 5.036, 3.561], [2.518, 0.0, 3.561], [5.036, 2.518, 3.561], [5.036, 5.036, 3.561], [5.036, 0.0, 3.561], [0.009, 1.259, 4.447], [2.504, 3.78, 4.447], [0.008, 3.78, 4.448], [0.009, 6.289, 4.448], [2.506, 1.259, 4.446], [2.504, 6.292, 4.448], [3.772, 3.782, 5.286], [3.774, 1.259, 5.285], [3.774, 6.286, 5.289], [1.257, 1.256, 5.394], [1.258, 3.777, 5.394], [1.256, 6.284, 5.399], [3.777, 2.536, 6.116], [3.774, 7.537, 6.117], [3.778, 5.034, 6.151], [1.258, 2.517, 6.319], [1.253, -0.002, 6.324], [1.263, 5.029, 6.335], [4.941, 2.528, 7.129], [2.609, 2.528, 7.13], [4.932, 7.541, 7.136], [2.612, -0.008, 7.134], [2.618, 5.027, 7.162], [4.94, 5.033, 7.156], [4.492, 1.263, 7.838], [3.054, 1.264, 7.839], [4.607, 3.766, 7.959], [2.94, 6.3, 7.965], [2.962, 3.756, 7.964], [4.611, 6.295, 7.963], [1.258, 6.439, 9.594], [1.259, 3.54, 9.733], [3.888, 1.559, 10.086], [3.796, 6.557, 11.264], [1.37, 1.07, 11.271], [3.82, 3.843, 11.97], [1.294, 5.495, 12.262], [3.866, 1.221, 12.941], [1.326, 2.908, 13.365], [3.84, 6.033, 14.014], [1.338, 0.141, 14.237], [3.846, 3.331, 14.965], [1.322, 4.997, 15.278], [3.852, 0.632, 15.979], [1.334, 2.253, 16.327], [3.842, 5.5, 16.918], [1.326, 7.106, 17.233], [3.858, 2.767, 17.956], [1.329, 4.413, 18.284], [3.82, 0.087, 18.944], [1.347, 1.62, 19.222]]}, "structure_relaxed_in_r2scan": {"lattice_angstrom": [[5.035, 0.0, 0.0], [0.0, 7.553, 0.0], [0.478, -0.677, 32.934]], "species": ["Ag", "Ag", "Ag", "Ag", "Ag", "Sn", "Sn", "Ag", "Sn", "C", "C", "C", "C", "C", "C", "C", "C", "C", "C", "C", "C", "C", "C", "C", "C", "C", "C", "C", "C", "C", "C", "C", "C", "C", "C", "C", "C", "C", "C", "C", "C", "C", "C", "C", "C", "C", "C", "C", "C", "C", "C", "C", "C", "C", "C", "C", "C", "C", "C", "C", "C", "C", "C", "C", "C", "C", "C", "C", "C", "C", "C", "C", "C", "C", "C", "C", "C", "C", "C", "C", "C", "C", "C", "C", "C", "C", "C", "C", "C", "C", "C", "C", "C", "C", "C", "C", "C", "C", "C", "C", "C", "C", "C", "C", "C", "C", "C", "C", "C", "C", "C", "C", "C", "C", "C", "C", "C", "C", "C", "C", "C", "Sn", "Sn", "Ag", "Ag", "Ag", "Ag", "Ag", "Ag", "Ag", "Ag", "Sn", "Sn", "Ag", "Ag", "Ag", "Ag", "Ag", "Ag", "Sn", "Sn", "Ag"], "cartesian_positions_angstrom": [[3.377, 5.454, -13.069], [0.682, 7.152, -12.558], [3.576, 2.791, -11.897], [0.993, 4.346, -11.855], [3.112, 7.615, -11.222], [3.684, 4.998, -10.142], [1.205, 2.124, -10.157], [1.17, 6.144, -9.678], [3.797, 0.585, -8.709], [1.255, 4.563, -7.941], [3.773, 4.497, -7.958], [1.26, 2.955, -7.938], [3.778, 2.812, -7.853], [0.003, 4.916, -7.156], [2.511, 4.913, -7.153], [2.144, 0.027, -7.135], [0.394, 0.02, -7.133], [0.021, 2.594, -7.074], [2.5, 2.593, -7.074], [0.033, 6.27, -6.329], [2.482, 6.272, -6.332], [0.063, 1.276, -6.261], [2.458, 1.277, -6.257], [2.509, 3.774, -6.124], [0.007, 3.775, -6.126], [3.774, 6.31, -5.429], [3.778, 1.244, -5.4], [1.259, 6.248, -5.362], [1.26, 1.295, -5.31], [3.776, 3.777, -5.289], [1.258, 3.783, -5.272], [3.777, 7.554, -4.493], [1.259, 7.55, -4.462], [3.777, 5.046, -4.458], [3.777, 2.506, -4.449], [1.259, 5.036, -4.429], [1.258, 2.521, -4.416], [2.518, 0.0, -3.561], [2.518, 2.518, -3.561], [2.518, 5.036, -3.561], [0.0, 0.0, -3.561], [0.0, 2.518, -3.561], [0.0, 5.036, -3.561], [2.518, 1.259, -2.67], [2.518, 3.777, -2.67], [2.518, 6.294, -2.67], [0.0, 1.259, -2.67], [0.0, 3.777, -2.67], [5.036, 6.294, -2.67], [3.777, 6.294, -1.78], [3.777, 1.259, -1.78], [3.777, 3.777, -1.78], [1.259, 6.294, -1.78], [1.259, 1.259, -1.78], [1.259, 3.777, -1.78], [3.777, 7.553, -0.89], [3.777, 2.518, -0.89], [3.777, 5.036, -0.89], [1.259, 7.553, -0.89], [1.259, 2.518, -0.89], [1.259, 5.036, -0.89], [0.0, 5.036, 0.0], [0.0, 0.0, 0.0], [0.0, 2.518, 0.0], [2.518, 5.036, 0.0], [2.518, 0.0, 0.0], [2.518, 2.518, 0.0], [0.0, 6.294, 0.89], [0.0, 1.259, 0.89], [0.0, 3.777, 0.89], [2.518, 6.294, 0.89], [2.518, 1.259, 0.89], [2.518, 3.777, 0.89], [1.259, 3.777, 1.78], [1.259, 6.294, 1.78], [1.259, 1.259, 1.78], [3.777, 3.777, 1.78], [3.777, 6.294, 1.78], [3.777, 1.259, 1.78], [1.259, 5.036, 2.67], [1.259, 7.553, 2.67], [1.259, 2.518, 2.67], [3.777, 5.036, 2.67], [3.777, 7.553, 2.67], [3.777, 2.518, 2.67], [2.518, 2.518, 3.561], [2.518, 5.036, 3.561], [2.518, 0.0, 3.561], [5.036, 2.518, 3.561], [5.036, 5.036, 3.561], [5.036, 0.0, 3.561], [0.011, 1.26, 4.451], [2.509, 3.78, 4.449], [0.008, 3.781, 4.451], [0.008, 6.291, 4.451], [2.506, 1.26, 4.45], [2.509, 6.292, 4.45], [3.775, 3.784, 5.291], [3.775, 1.26, 5.288], [3.776, 6.287, 5.291], [1.259, 1.26, 5.402], [1.259, 3.782, 5.396], [1.259, 6.287, 5.397], [3.777, 2.537, 6.125], [3.777, 7.538, 6.122], [3.776, 5.035, 6.158], [1.257, 2.524, 6.329], [1.259, -0.002, 6.324], [1.253, 5.033, 6.335], [4.944, 2.533, 7.139], [2.608, 2.532, 7.14], [4.944, 7.542, 7.13], [2.61, -0.011, 7.133], [2.604, 5.033, 7.157], [4.942, 5.036, 7.162], [4.505, 1.26, 7.833], [3.054, 1.261, 7.837], [4.623, 3.773, 7.981], [2.922, 6.3, 7.971], [2.932, 3.772, 7.98], [4.629, 6.304, 7.974], [1.249, 6.472, 9.594], [1.259, 3.534, 9.69], [3.893, 1.392, 10.01], [3.748, 6.416, 11.269], [1.373, 1.137, 11.186], [3.779, 3.704, 11.956], [1.243, 5.337, 12.208], [3.861, 1.099, 12.899], [1.303, 2.775, 13.386], [3.831, 5.93, 14.01], [1.329, 0.025, 14.211], [3.822, 3.246, 14.923], [1.308, 4.92, 15.182], [3.845, 0.526, 15.948], [1.317, 2.174, 16.27], [3.839, 5.399, 16.922], [1.316, 6.999, 17.188], [3.836, 2.66, 17.965], [1.34, 4.3, 18.25], [3.794, -0.001, 18.947], [1.294, 1.536, 19.113]]}}, {"contact_face": "(110)", "contact_strains_percent": [-1.9, -3.4], "area_angstrom2": 38.0, "formula": "C120Ag17Sn8", "electron_barrier_eV": 4.46, "hole_barrier_eV": 0.84, "interface_energy_J_per_m2": 4.64, "k_mesh": [6, 4, 1], "largest_force_eV_per_angstrom": 0.346, "relaxation_settled": true, "thickest_mixed_layer_angstrom": 0.0, "contact_atoms": 25, "contact_atoms_over_3.6_angstrom_from_the_semiconductors": 17, "structure_from_the_learned_potential": {"lattice_angstrom": [[5.035, 0.0, 0.0], [0.0, 7.553, 0.0], [0.712, 1.458, 31.732]], "species": ["Ag", "Ag", "Ag", "Ag", "Ag", "Ag", "Sn", "Sn", "C", "C", "C", "C", "C", "C", "C", "C", "C", "C", "C", "C", "C", "C", "C", "C", "C", "C", "C", "C", "C", "C", "C", "C", "C", "C", "C", "C", "C", "C", "C", "C", "C", "C", "C", "C", "C", "C", "C", "C", "C", "C", "C", "C", "C", "C", "C", "C", "C", "C", "C", "C", "C", "C", "C", "C", "C", "C", "C", "C", "C", "C", "C", "C", "C", "C", "C", "C", "C", "C", "C", "C", "C", "C", "C", "C", "C", "C", "C", "C", "C", "C", "C", "C", "C", "C", "C", "C", "C", "C", "C", "C", "C", "C", "C", "C", "C", "C", "C", "C", "C", "C", "C", "C", "C", "C", "C", "C", "C", "C", "C", "C", "C", "C", "C", "C", "C", "C", "C", "C", "Sn", "Sn", "Ag", "Ag", "Ag", "Ag", "Ag", "Sn", "Sn", "Ag", "Ag", "Ag", "Ag", "Ag", "Ag", "Sn", "Sn"], "cartesian_positions_angstrom": [[1.974, 2.964, -13.403], [0.508, 6.726, -13.343], [4.467, 1.728, -12.946], [3.044, 5.643, -12.754], [3.67, 3.542, -10.981], [1.351, 1.556, -10.978], [1.203, 5.005, -10.742], [3.678, 0.089, -10.703], [0.796, 1.254, -8.828], [4.24, 3.783, -8.83], [4.246, 6.32, -8.808], [0.785, 6.276, -8.8], [0.776, 3.806, -8.794], [4.264, 1.236, -8.787], [3.868, 2.517, -8.052], [1.169, 2.526, -8.056], [3.845, 5.044, -8.05], [1.191, 0.001, -8.05], [1.145, 5.039, -7.975], [3.899, -0.002, -7.977], [2.519, 2.518, -7.24], [2.511, 5.039, -7.204], [2.53, -0.006, -7.208], [0.001, 2.52, -7.032], [5.017, 5.042, -7.008], [0.024, -0.004, -7.011], [2.52, 6.292, -6.272], [2.519, 1.26, -6.296], [2.511, 3.772, -6.29], [5.022, 3.777, -6.175], [0.013, 1.26, -6.179], [5.037, 6.296, -6.162], [1.264, 3.768, -5.342], [3.754, 3.772, -5.345], [3.766, 6.29, -5.332], [1.27, 6.292, -5.33], [1.281, 1.262, -5.343], [3.77, 1.256, -5.343], [3.761, 5.03, -4.449], [1.274, 5.033, -4.452], [1.274, 2.51, -4.45], [3.761, 7.549, -4.45], [3.762, 2.516, -4.454], [1.276, 7.556, -4.449], [2.518, 0.0, -3.561], [2.518, 2.518, -3.561], [2.518, 5.036, -3.561], [0.0, 0.0, -3.561], [0.0, 2.518, -3.561], [0.0, 5.036, -3.561], [2.518, 1.259, -2.67], [2.518, 3.777, -2.67], [2.518, 6.294, -2.67], [0.0, 1.259, -2.67], [0.0, 3.777, -2.67], [5.036, 6.294, -2.67], [3.777, 6.294, -1.78], [3.777, 1.259, -1.78], [3.777, 3.777, -1.78], [1.259, 6.294, -1.78], [1.259, 1.259, -1.78], [1.259, 3.777, -1.78], [3.777, 7.553, -0.89], [3.777, 2.518, -0.89], [3.777, 5.036, -0.89], [1.259, 7.553, -0.89], [1.259, 2.518, -0.89], [1.259, 5.036, -0.89], [0.0, 5.036, 0.0], [0.0, 0.0, 0.0], [0.0, 2.518, 0.0], [2.518, 5.036, 0.0], [2.518, 0.0, 0.0], [2.518, 2.518, 0.0], [0.0, 6.294, 0.89], [0.0, 1.259, 0.89], [0.0, 3.777, 0.89], [2.518, 6.294, 0.89], [2.518, 1.259, 0.89], [2.518, 3.777, 0.89], [1.259, 3.777, 1.78], [1.259, 6.294, 1.78], [1.259, 1.259, 1.78], [3.777, 3.777, 1.78], [3.777, 6.294, 1.78], [3.777, 1.259, 1.78], [1.259, 5.036, 2.67], [1.259, 7.553, 2.67], [1.259, 2.518, 2.67], [3.777, 5.036, 2.67], [3.777, 7.553, 2.67], [3.777, 2.518, 2.67], [2.518, 2.518, 3.561], [2.518, 5.036, 3.561], [2.518, 0.0, 3.561], [5.036, 2.518, 3.561], [5.036, 5.036, 3.561], [5.036, 0.0, 3.561], [5.022, 6.292, 4.448], [5.023, 1.26, 4.455], [5.027, 3.776, 4.454], [2.533, 6.289, 4.446], [2.527, 3.782, 4.452], [2.532, 1.26, 4.444], [1.264, 6.286, 5.277], [1.268, 1.263, 5.282], [1.256, 3.788, 5.294], [3.771, 1.266, 5.399], [3.772, 6.3, 5.396], [3.778, 3.783, 5.398], [1.273, 7.546, 6.102], [1.253, 2.525, 6.132], [1.25, 5.039, 6.151], [3.782, 0.006, 6.322], [3.771, 2.527, 6.332], [3.768, 5.045, 6.332], [0.121, 7.55, 7.067], [2.408, 2.516, 7.134], [2.407, 5.04, 7.141], [0.094, 2.511, 7.151], [2.432, 7.549, 7.145], [0.08, 5.032, 7.163], [0.477, 1.224, 7.895], [2.033, 1.256, 7.912], [0.46, 6.322, 7.91], [2.03, 6.295, 7.93], [2.085, 3.775, 7.944], [0.414, 3.768, 7.974], [3.707, 3.723, 9.548], [4.901, 0.017, 9.771], [2.54, 6.146, 10.213], [2.464, 1.402, 10.224], [0.26, 4.945, 11.524], [2.72, 3.609, 12.189], [1.133, -0.001, 12.317], [3.524, 6.397, 13.253], [0.236, 2.529, 13.141], [1.086, 5.19, 14.264], [2.77, 1.45, 14.23], [3.582, 4.085, 15.149], [0.264, 0.28, 15.198], [1.049, 2.921, 16.07], [2.752, 6.656, 16.192], [3.484, 1.764, 17.074], [0.276, 5.562, 17.169]]}, "structure_relaxed_in_r2scan": {"lattice_angstrom": [[5.035, 0.0, 0.0], [0.0, 7.553, 0.0], [0.811, 1.476, 31.795]], "species": ["Ag", "Ag", "Ag", "Ag", "Ag", "Ag", "Sn", "Sn", "C", "C", "C", "C", "C", "C", "C", "C", "C", "C", "C", "C", "C", "C", "C", "C", "C", "C", "C", "C", "C", "C", "C", "C", "C", "C", "C", "C", "C", "C", "C", "C", "C", "C", "C", "C", "C", "C", "C", "C", "C", "C", "C", "C", "C", "C", "C", "C", "C", "C", "C", "C", "C", "C", "C", "C", "C", "C", "C", "C", "C", "C", "C", "C", "C", "C", "C", "C", "C", "C", "C", "C", "C", "C", "C", "C", "C", "C", "C", "C", "C", "C", "C", "C", "C", "C", "C", "C", "C", "C", "C", "C", "C", "C", "C", "C", "C", "C", "C", "C", "C", "C", "C", "C", "C", "C", "C", "C", "C", "C", "C", "C", "C", "C", "C", "C", "C", "C", "C", "C", "Sn", "Sn", "Ag", "Ag", "Ag", "Ag", "Ag", "Sn", "Sn", "Ag", "Ag", "Ag", "Ag", "Ag", "Ag", "Sn", "Sn"], "cartesian_positions_angstrom": [[1.939, 2.929, -13.458], [0.4, 6.665, -13.436], [4.44, 1.679, -12.959], [2.934, 5.628, -12.814], [3.708, 3.572, -11.017], [1.344, 1.531, -10.996], [1.278, 4.994, -10.697], [3.662, 0.089, -10.685], [0.8, 1.245, -8.823], [4.235, 3.782, -8.849], [4.228, 6.326, -8.811], [0.806, 6.264, -8.828], [0.801, 3.807, -8.808], [4.266, 1.23, -8.8], [3.858, 2.515, -8.071], [1.187, 2.523, -8.069], [3.837, 5.04, -8.065], [1.2, -0.016, -8.055], [1.141, 5.039, -7.974], [3.901, 0.001, -7.966], [2.522, 2.517, -7.245], [2.505, 5.034, -7.221], [2.536, 0.001, -7.216], [0.002, 2.522, -7.048], [5.013, 5.043, -7.016], [0.029, -0.012, -7.006], [2.518, 6.292, -6.292], [2.519, 1.264, -6.296], [2.519, 3.772, -6.298], [5.02, 3.778, -6.187], [0.013, 1.26, -6.186], [5.039, 6.29, -6.16], [1.267, 3.772, -5.35], [3.759, 3.771, -5.341], [3.758, 6.297, -5.338], [1.281, 6.288, -5.333], [1.275, 1.265, -5.342], [3.769, 1.264, -5.349], [3.763, 5.035, -4.449], [1.272, 5.03, -4.449], [1.276, 2.518, -4.45], [3.765, 7.556, -4.451], [3.76, 2.517, -4.448], [1.272, 7.554, -4.449], [2.518, 0.0, -3.561], [2.518, 2.518, -3.561], [2.518, 5.036, -3.561], [0.0, 0.0, -3.561], [0.0, 2.518, -3.561], [0.0, 5.036, -3.561], [2.518, 1.259, -2.67], [2.518, 3.777, -2.67], [2.518, 6.294, -2.67], [0.0, 1.259, -2.67], [0.0, 3.777, -2.67], [5.036, 6.294, -2.67], [3.777, 6.294, -1.78], [3.777, 1.259, -1.78], [3.777, 3.777, -1.78], [1.259, 6.294, -1.78], [1.259, 1.259, -1.78], [1.259, 3.777, -1.78], [3.777, 7.553, -0.89], [3.777, 2.518, -0.89], [3.777, 5.036, -0.89], [1.259, 7.553, -0.89], [1.259, 2.518, -0.89], [1.259, 5.036, -0.89], [0.0, 5.036, 0.0], [0.0, 0.0, 0.0], [0.0, 2.518, 0.0], [2.518, 5.036, 0.0], [2.518, 0.0, 0.0], [2.518, 2.518, 0.0], [0.0, 6.294, 0.89], [0.0, 1.259, 0.89], [0.0, 3.777, 0.89], [2.518, 6.294, 0.89], [2.518, 1.259, 0.89], [2.518, 3.777, 0.89], [1.259, 3.777, 1.78], [1.259, 6.294, 1.78], [1.259, 1.259, 1.78], [3.777, 3.777, 1.78], [3.777, 6.294, 1.78], [3.777, 1.259, 1.78], [1.259, 5.036, 2.67], [1.259, 7.553, 2.67], [1.259, 2.518, 2.67], [3.777, 5.036, 2.67], [3.777, 7.553, 2.67], [3.777, 2.518, 2.67], [2.518, 2.518, 3.561], [2.518, 5.036, 3.561], [2.518, 0.0, 3.561], [5.036, 2.518, 3.561], [5.036, 5.036, 3.561], [5.036, 0.0, 3.561], [5.031, 6.296, 4.448], [5.03, 1.258, 4.449], [5.03, 3.776, 4.453], [2.531, 6.287, 4.448], [2.519, 3.777, 4.453], [2.528, 1.265, 4.449], [1.267, 6.296, 5.287], [1.265, 1.262, 5.289], [1.253, 3.779, 5.3], [3.779, 1.258, 5.394], [3.779, 6.295, 5.392], [3.773, 3.778, 5.398], [1.285, 7.552, 6.12], [1.246, 2.522, 6.144], [1.247, 5.04, 6.147], [3.792, -0.001, 6.324], [3.767, 2.514, 6.33], [3.763, 5.042, 6.332], [0.122, 7.552, 7.072], [2.417, 2.53, 7.136], [2.412, 5.03, 7.136], [0.073, 2.515, 7.157], [2.459, 7.558, 7.159], [0.07, 5.044, 7.16], [0.48, 1.235, 7.908], [2.046, 1.268, 7.909], [0.461, 6.325, 7.924], [2.055, 6.292, 7.928], [2.1, 3.78, 7.958], [0.401, 3.776, 7.975], [3.71, 3.726, 9.537], [4.887, -0.012, 9.75], [2.536, 6.144, 10.217], [2.461, 1.397, 10.207], [0.251, 4.915, 11.555], [2.73, 3.602, 12.19], [1.07, 0.004, 12.288], [3.448, 6.365, 13.245], [0.262, 2.537, 13.175], [1.059, 5.162, 14.296], [2.785, 1.431, 14.232], [3.569, 4.067, 15.153], [0.256, 0.242, 15.116], [1.032, 2.857, 16.089], [2.771, 6.648, 16.2], [3.488, 1.771, 17.093], [0.314, 5.524, 17.22]]}}], "run_times": ["structure search with the learned potential PET-MAD, 4 runs (92 to 212 atoms): 607 to 1,723 s each on 16 vCPUs (AMD EPYC).", "r²SCAN relaxation in our DFT code, 3 runs (92 to 145 atoms): 127 to 282 s each on 16 vCPUs (AMD EPYC, Intel Xeon).", "r²SCAN single point in our DFT code (92 atoms): 144 s on 16 vCPUs (AMD EPYC).", "r²SCAN single point in our DFT code, 2 runs (142 to 145 atoms): 95 to 118 s each on 16 vCPUs (AMD EPYC)."]}